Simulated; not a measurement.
{"formula": "Mg2HfCo9", "space_group": "R-3m", "property": "electric field gradients and quadrupole couplings", "method": {"name": "r²SCAN", "program": "dft", "known_error": "In our tests on 74 crystals, none a known magnet or with a U, 83 quadrupole couplings lay typically 10% from the measured ones, but small ones can be far off, and in four salts with nearly degenerate d orbitals Fe's Mössbauer splittings were mostly 1.6 to 3 times too large."}, "notes": ["The gradients are for atoms at rest. Vzz is the tensor's principal value of largest size. A coupling is the size of eQVzz/h, for the isotope's tabulated quadrupole moment Q (Stone, IAEA, INDC(NDS)-0833, 2021). A site's number counts its element's sites in the structure's order.", "Spin–orbit coupling is left out, which can move the gradients at and beside Hf. In our tests it moved some heavy elements' by next to nothing, and Bi's in Bi₂Se₃ by over half.", "The gradients are those of the magnetic state, whose order, uneven filling of the orbitals or slight distortion can give a site a gradient or an asymmetry that the structure's symmetry forbids. Where it makes a site's atoms differ, the largest is given. An NQR line leaves out the hyperfine field of that order, which would split it.", "The remaining notes are on the crystal's structure and ground state.", "r²SCAN puts the magnetic metals Cr, Fe and Co too low in energy beside many of their compounds, so one that has been made can seem unstable, most of all where that element is among its competing phases.", "r²SCAN can give a metal moments that are too large, or that the real one lacks, and can choose the wrong order."], "caution": "Some of these results are doubtful; see the notes after them.", "values": {"sites": {"Mg": {"Vzz_1e21_V_per_m2": 0.09, "asymmetry": 0.0, "isotope": "25Mg", "quadrupole_coupling_size_MHz": 0.439, "highest_NQR_line_MHz": 0.132}, "Hf": {"Vzz_1e21_V_per_m2": 24.1, "asymmetry": 0.0, "isotope": "177Hf", "quadrupole_coupling_size_MHz": 1960, "highest_NQR_line_MHz": 420}, "Co1": {"Vzz_1e21_V_per_m2": 0.58, "asymmetry": 0.0, "Vzz_axis": "along c", "isotope": "59Co", "quadrupole_coupling_size_MHz": 5.84, "highest_NQR_line_MHz": 1.25}, "Co2": {"Vzz_1e21_V_per_m2": -2.06, "asymmetry": 0.0, "Vzz_axis": "along c", "isotope": "59Co", "quadrupole_coupling_size_MHz": 20.9, "highest_NQR_line_MHz": 4.48}, "Co3": {"Vzz_1e21_V_per_m2": -5.07, "asymmetry": 0.96, "Vzz_axis": "at right angles to c", "isotope": "59Co", "quadrupole_coupling_size_MHz": 51.5, "highest_NQR_line_MHz": 9.93}}}, "structure": {"cell": {"a": 4.79, "c": 23.43}, "sites": [["Mg", "6c", 0, 0, 0.1442], ["Hf", "3a", 0, 0, 0], ["Co", "3b", 0, 0, 0.5], ["Co", "6c", 0, 0, 0.3339], ["Co", "18h", 0.1651, 0.8349, 0.2498]], "relaxed_in": "r²SCAN", "starting_structure": "a calculated one from the Alexandria database"}, "ground_state": {"method": "r²SCAN", "program": "dft", "energy_above_hull_meV_per_atom": 52, "magnetic_order": "ferromagnetic"}, "notes_on_the_results": {"notes": ["At Co1, a coarser mesh of k-points changes the gradient by 5%.", "By Löwdin's projections, Co1's d orbitals hold 7.87 electrons, and dxy + dx²−y² − (dxz + dyz)/2 − dz² is +0.28, with z along the axis of Vzz; Co2's d orbitals hold 7.80 electrons, and dxy + dx²−y² − (dxz + dyz)/2 − dz² is +0.09, with z along the axis of Vzz; Co3's d orbitals hold 7.81 electrons, and dxy + dx²−y² − (dxz + dyz)/2 − dz² is +0.04, with z along the axis of Vzz. These counts move charge from anions to cations, so they compare only between sites with like neighbours, and to about 0.03 electron. A positive imbalance makes Vzz more positive, but uneven p orbitals, which aren't counted, often outweigh it.", "At Mg and Hf, a coarser mesh of k-points may change the gradient by up to a quarter, or by 0.04 × 10²¹ V/m² where it is small.", "Where the asymmetry is near 1, Vzz's sign and axis say little."]}, "run_times": {"this_property": ["r²SCAN single point with electric field gradients, 2 runs (12 atoms, spin-polarised): 62 s (1,323 k-points) and 76 s (784 k-points) on 16 vCPUs (Intel Xeon).", "r²SCAN single point (12 atoms, 784 k-points, spin-polarised): 43 s on 16 vCPUs (AMD EPYC).", "Together these used 48 vCPU-minutes."]}}